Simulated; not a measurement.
{"formula": "Ru2HfGa", "space_group": "P4/mmm", "property": "optical response and colour of a metal", "method": {"name": "r²SCAN", "program": "dft", "known_error": "In our tests on 21 metals, its reflectance near 633 nm missed the measured one by 4 percentage points in the median, but by 19 to 28 in copper, TiN and AuAl₂, and in an earlier test by 38 in VN."}, "notes": ["The spectrum is that of independent particles, without local fields or spin–orbit coupling. The free electrons' damping isn't calculated, but taken as 0.1 eV. The transitions between bands are smeared by 0.1 eV, and their lifetimes, which would smooth peaks and dips, are left out.", "A reflectance is a flat surface's at normal incidence, and the colour is that of its mirror reflection in daylight. They and ε are means over polarisations. The film is free-standing and has that mean ε, and the sunlight is AM1.5G. The sphere is far smaller than the wavelength, and a value for a range is a mean over photon energy.", "The lowest plasmon is taken as the first energy at which ε₁ rises through zero with an ε₂ under 2, or under 5 if that zero is sharp. The strongest peak of energy loss can lie far higher. Over 8 eV ε₁ often grazes zero, so the plasmon can be many eV wide, and another zero could have counted. Its energy hasn't been tested against measurement."], "values": {"unscreened_plasma_energy_of_free_electrons_eV": 4.88, "least_unscreened_plasma_energy_over_polarisations_eV": 4.54, "polarisation_of_plasmon_and_onset": "none, as they are those of the mean ε", "lowest_plasmon_eV": 16.71, "interband_onset_eV": null, "reflectance_percent": {"450 nm": 48, "550 nm": 49, "633 nm": 46, "650 nm": 45}, "permittivity_at_633_nm": {"ε1": 17, "ε2": 15}, "interband_ε2": {"0.5 eV": 28, "0.75 eV": 15, "1 eV": 4.8, "1.25 eV": 5.9, "1.5 eV": 9.4, "2 eV": 16, "3 eV": 21, "5 eV": 11}, "colour_CIELAB": {"L*": 75, "a*": -2, "b*": -1, "C*": 2}, "sunlight_absorbed_by_an_opaque_piece_percent": 50, "daylight_through_a_10_nm_film_percent": 21, "width_of_hyperbolic_range_eV": 0.0, "absorption_of_a_small_sphere_in_water_um2_per_um3": {"400 to 700 nm": 8.2, "700 to 1350 nm": 7.7}, "mean_interband_ε2_from_800_to_2500_nm": 10}, "structure": {"cell": {"a": 3.16, "c": 6.084}, "sites": [["Ru", "2g", 0, 0, 0.266], ["Hf", "1c", 0.5, 0.5, 0], ["Ga", "1d", 0.5, 0.5, 0.5]], "relaxed_in": "r²SCAN", "starting_structure": "a calculated one from the Open Quantum Materials Database"}, "ground_state": {"method": "r²SCAN", "program": "dft", "energy_above_hull_meV_per_atom": 16, "magnetic_order": "none"}, "notes_on_the_results": {"notes": ["The free electrons' plasma energy is 4.88 eV (5.0 across c and 4.5 along c). The mean ε₁ first rises through zero at 1.14 eV, but with an ε₂ of 6.8 that is too damped to count as a plasmon. The lowest zero that is sharp, or has little loss, is the plasmon at 16.71 eV.", "Up to 8 eV, the mean ε₂ of the transitions between bands has a local peak of 21 at 3.0 eV. It is already over 1 at 0.3 eV, the lowest energy that is looked at, so no onset is given. A clear window, in which it stays under 1 just above the plasmon, is looked for only where the plasmon lies under 5 eV.", "At 633 nm, depending on the polarisation, it reflects 45% across c and 47% along c, a contrast of 2 points.", "Between 0.5 and 5 eV, a small sphere of it in water absorbs with its most prominent peak at 1.08 eV, where its cross-section for each volume is 17 μm² per μm³ and ε is −2.6 + 6.1i for the polarisation that absorbs most. By 5 eV that cross-section has risen further, to 45. The sphere's plasmon needs ε₁ near −3.5 and a small ε₂.", "From 3.87 eV to 4.63 eV, ε₁ is negative for one polarisation and positive for another, and that is the widest of several such stretches. But to count as hyperbolic it has to be larger in size than ε₂ in both, and no such range is 0.05 eV wide. Within that stretch it comes nearest at 4.47 eV, where ε is −1.1 + 15i across c and 1.4 + 19i along c."]}, "run_times": {"this_property": ["r²SCAN single point with independent-particle optics (4 atoms, 968 k-points, 484-point k-mesh for the optics, 71 bands, k·p interpolation between the k-points): 32 s on 4 vCPUs (Intel Xeon)."]}}